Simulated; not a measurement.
{"formula": "In2VTe4", "space_group": "P-3m1", "property": "lattice thermal conductivity", "of": {"temperature_K": 600}, "method": {"name": "the phonons' Boltzmann equation with three-phonon, four-phonon and isotope scattering but none by spins, and wave-like tunnelling between branches, on forces from r²SCAN+rVV10", "program": "The DFT code, phono3py 4.13 and FourPhonon 1.3, with our own scripts for the force constants", "known_error": "In our test of r²SCAN+rVV10 near 300 K on 14 crystals of layers or chains, and none of molecules, it was typically a factor of 1.4 from the measured value, and mostly too high. None of those was a metal or a magnet, or held hydrogen."}, "notes": ["The crystal is taken as perfectly ordered, and any mixing of its elements on one kind of site, as in a solid solution, would usually lower the conductivity, and greatly if their masses differ widely.", "The conductivity is a mean over directions, for the perfect lattice as it is at 0 K, whether or not that survives to this temperature.", "The force constants were fitted to the forces in 56 randomly displaced supercells, with Born charges found by perturbation theory with PBEsol+U, on the crystal as relaxed in that, with a U of 2.4 eV on V.", "Across weak bonds the value is the least sure: in three layered crystals, other random supercells moved it by 11 to 24%, and the ratio of the best direction to the worst by up to 37%.", "The forces are those of the antiferromagnetic state that was calculated, at 0 K. Heat that the spins carry is left out, and so is their scattering of phonons. That scattering would lower the lattice's part, above all where the spins are disordered. In our test at 300 K, MnF₂, MnO and MnTe, and NiO and Fe₂O₃ with a U, came out at 0.7 to 1.4 times their measured conductivities, but Cr₂O₃ at 3.4 times.", "The strongest bonds set the cubic forces' share, which says little of a loosely held atom.", "The carriers' medians are weighted by the heat that each mode carries, and that of the free path needn't be the product of the other two. These medians follow whichever modes still carry the heat, so more scattering can raise them.", "The carriers' speed along a direction is only its part that way, and the figures that name no direction are of the mean.", "Branches are counted from the lowest at each wavevector.", "The phonons' mesh has 1,805 wavevectors, and a listed mode's share of the heat is that of all its equivalent wavevectors together. The modes nearest Γ also stand for the longer waves that the mesh misses, so their shares, and those of the lowest frequencies, depend on the mesh. The four-phonon rates are sampled at random, so the lifetime and share of a mode that is scattered mostly that way can be far off.", "Tunnelling between branches is in the conductivity, and is left out of the shares of the heat and of the medians.", "The grains' walls are taken to scatter every phonon. The values by axis within one grain include tunnelling.", "An element's sites are numbered in the order in which the structure lists them.", "The heat capacity and the diffusivity too are the vibrations' alone.", "Wavevectors q are in the reciprocal axes of the conventional cell.", "The values leave out spin–orbit coupling.", "The remaining notes are on the crystal's structure and ground state.", "Without a U, the gap in r²SCAN+rVV10 of a compound with moments on an open d shell can be several times too narrow.", "r²SCAN+rVV10 can choose the wrong magnetic order, or give one to a crystal that really has none."], "caution": "The crystal's structure or ground state is in some doubt; see the notes after the results.", "structure": {"cell": {"a": 4.322, "c": 14.255}, "sites": [["In", "2d", "1/3", "2/3", 0.2863], ["V", "1a", 0, 0, 0], ["Te", "2d", "1/3", "2/3", 0.0948], ["Te", "2d", "1/3", "2/3", 0.6187]], "relaxed_in": "r²SCAN+rVV10", "starting_structure": "a calculated one, made by putting other elements into a structure from the Materials Project or the Crystallography Open Database and relaxing it with the learned potential PET-OMat"}, "values": {"conductivity_W_per_m_K": 2.6, "conductivity_by_axis_W_per_m_K": {"a": 3.7, "b": 3.7, "c": 0.56}, "isotopically_pure_conductivity_W_per_m_K": 2.7, "conductivity_in_100_nm_grains_W_per_m_K": 1.8, "conductivity_by_axis_within_one_100_nm_grain_W_per_m_K": {"a": 2.5, "b": 2.5, "c": 0.36}, "frequency_below_which_heat_is_carried_in_100_nm_grains_cm-1": {"50%": 42, "90%": 76}, "percent_of_heat_by_the_lowest_three_branches_in_100_nm_grains": 52, "lattice_thermal_diffusivity_mm2_per_s": 2.1, "isochoric_heat_capacity_MJ_per_m3_K": 1.25, "heat_carriers": {"median_free_path_nm": 28, "median_speed_km_per_s": 1.6, "median_lifetime_ps": 18, "percent_of_heat_capacity_that_carries_half_the_heat": 2.1}, "heat_carriers_along_the_best_direction": {"median_speed_km_per_s": 1.3, "median_lifetime_ps": 16, "percent_of_heat_capacity_that_carries_half_the_heat": 1.6}, "heat_carriers_along_the_worst_direction": {"median_speed_km_per_s": 0.72, "median_lifetime_ps": 39, "percent_of_heat_capacity_that_carries_half_the_heat": 0.21}, "frequency_below_which_heat_is_carried_cm-1": {"50%": 32, "90%": 69}, "percent_of_heat_by_frequency_cm-1": {"0 to 10": 6, "10 to 20": 22, "20 to 30": 15, "30 to 40": 16, "40 to 50": 16, "50 to 60": 10, "60 to 70": 5, "70 to 80": 3, "80 to 90": 3, "over 90": 3}, "percent_of_heat_by_branch": {"1": 18, "2": 24, "3": 20, "4": 9, "5": 7, "6": 6, "7 to 21": 16}, "modes_that_carry_the_most_heat": [{"branch": 3, "at": "q = (1/19, 0, 0)", "equivalent_wavevectors": 6, "frequency_cm-1": 16, "speed_km_per_s": 3.3, "lifetime_ps": 140, "percent_of_heat": 6.6}, {"branch": 2, "at": "q = (1/19, 0, 0)", "equivalent_wavevectors": 6, "frequency_cm-1": 9, "speed_km_per_s": 1.8, "lifetime_ps": 290, "percent_of_heat": 4.4}, {"branch": 3, "at": "q = (1/19, 0, 1/5)", "equivalent_wavevectors": 6, "frequency_cm-1": 18, "speed_km_per_s": 2.8, "lifetime_ps": 48, "percent_of_heat": 1.5}, {"branch": 1, "at": "q = (0, 1/19, 1/5)", "equivalent_wavevectors": 6, "frequency_cm-1": 11, "speed_km_per_s": 1.7, "lifetime_ps": 120, "percent_of_heat": 1.3}, {"branch": 2, "at": "q = (1/19, 1/19, 1/5)", "equivalent_wavevectors": 12, "frequency_cm-1": 17, "speed_km_per_s": 1.8, "lifetime_ps": 58, "percent_of_heat": 1.3}, {"branch": 3, "at": "q = (0, 1/19, 1/5)", "equivalent_wavevectors": 6, "frequency_cm-1": 18, "speed_km_per_s": 2.8, "lifetime_ps": 41, "percent_of_heat": 1.3}, {"branch": 3, "at": "q = (1/19, 1/19, 0)", "equivalent_wavevectors": 6, "frequency_cm-1": 26, "speed_km_per_s": 2.8, "lifetime_ps": 46, "percent_of_heat": 1.2}, {"branch": 4, "at": "q = (1/19, 1/19, 2/5)", "equivalent_wavevectors": 12, "frequency_cm-1": 28, "speed_km_per_s": 2.3, "lifetime_ps": 34, "percent_of_heat": 1.1}], "heat_capacity_weighted_anharmonic_linewidth_percent_of_frequency": 2.6, "cubic_forces_at_classical_thermal_displacements_percent_of_harmonic": 29, "four_phonon_percent_of_heat_carrying_phonons_scattering": 17, "tunnelling_percent_of_conductivity": 2}, "ground_state": {"method": "r²SCAN+rVV10", "program": "dft", "energy_above_hull_meV_per_atom": 0, "magnetic_order": "antiferromagnetic", "kind_of_order_is_decided_in_this_method": false}, "notes_on_the_results": {"notes": ["The conductivity would be 25% higher without four-phonon scattering, and 9% lower in the relaxation-time approximation.", "Our own correction for the longest sound waves, which phono3py's mesh samples poorly, gives 8% of the conductivity.", "By the fitted force constants, the lowest optical mode at Γ is 25 cm⁻¹, moving the atoms mostly perpendicular to c, with 50% of its kinetic energy on Te (50% on Te2) and 50% on In; and the lowest mode of the waves that double the cell, at A, is 12 cm⁻¹, moving the atoms mostly perpendicular to c, with 69% of its kinetic energy on Te (45% on Te1 and 24% on Te2) and 22% on In. Under 40 cm⁻¹ the fit can be off by tens of cm⁻¹, and can hide a weak instability. A mode can be low because its atoms are heavy, so these shares needn't show which atom is held most loosely.", "A separate calculation of its harmonic spectrum, by frozen waves, found no imaginary mode at its own wavevectors.", "The remaining notes are on the crystal's structure and ground state.", "The magnetic order is undecided, since the lowest states are too close to rank with confidence.", "The gap depends on the order: in r²SCAN+rVV10 and on the same k-points, another state, with a net moment of 3.0 μB per formula unit, has a gap that is 0.20 eV narrower."]}, "run_times": {"this_property": ["Drawing of randomly displaced supercells: 1 s on 4 vCPUs (AMD EPYC).", "r²SCAN+rVV10 single point, 51 runs (spin-polarised): from 72 s (42 atoms, 8 k-points) to 16 min (56 atoms, 6 k-points) on 4 vCPUs, summing to 2.7 h.", "r²SCAN+rVV10 single point, 7 runs (70 atoms, spin-polarised): from 4 s (4 k-points) to 6 s (12 k-points) on one H100 GPU, summing to 35 s.", "r²SCAN+rVV10 single point, 2 runs (70 atoms, spin-polarised): 39 s (6 k-points) and 2.4 min (12 k-points) on 16 vCPUs (AMD EPYC).", "PBEsol+U single point, 5 runs (14 atoms, spin-polarised): from 9 s (27 k-points) to 19 s (200 k-points) on 4 vCPUs, summing to 55 s.", "PBEsol+U search for the lowest filling of the orbitals, 2 runs (14 atoms, 16 k-points, spin-polarised, light settings): 5 to 9 s each on 4 vCPUs (Intel Xeon 6975P-C).", "PBEsol+U relaxation, 2 runs (14 atoms, spin-polarised): 20 s (49 k-points, 8 steps) and 45 s (144 k-points, 2 steps) on 4 vCPUs.", "PBEsol+U single point with band energies, 2 runs (14 atoms, 144 k-points, spin-polarised): 16 s (bands at 3 k-points) and 38 s (bands at 46 k-points) on 4 vCPUs (AMD EPYC 9R45).", "PBEsol+U DFPT permittivity and Born charges with their ground state, 2 runs (14 atoms, spin-polarised): 9.4 min (144 k-points, 432-point k-mesh for the field's response in a reduced basis) and 1.7 h (441 k-points) on 32 vCPUs.", "phono3py and FourPhonon, phonon Boltzmann transport with three-phonon scattering and randomly sampled four-phonon processes, after a fit of force constants to given forces (7 atoms, 1,805 three-phonon q-points): 4.0 min on 16 vCPUs (AMD EPYC).", "Together these used 72 vCPU-hours and 35 s of an H100."]}}